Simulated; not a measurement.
{"formula": "ZrMoFe4", "space_group": "F-43m", "property": "Bader charges", "method": {"name": "r²SCAN, with Bader's analysis of the density", "program": "our DFT code", "known_error": "In our tests on over 100 crystals, our DFT code's and VASP's mean charges of an element differed by 0.01 e in the median, and by about 0.3 e at most, in perchlorates, where our DFT code's match a calculation with all the electrons."}, "notes": ["A Bader charge is not an oxidation state: in a salt it's usually smaller, and in an alloy it also counts how the atoms share the space.", "Our own script averages the atoms' charges, and gives any maximum of the density on a bond between two like atoms of a non-metal or metalloid to those atoms.", "Electrons between the atoms, as in an electride, count as an atom's unless the density has a maximum there.", "The remaining notes are on the crystal's structure and ground state.", "r²SCAN puts the magnetic metals Cr, Fe and Co too low in energy beside many of their compounds, so one that has been made can seem unstable, most of all where that element is among its competing phases.", "r²SCAN can give a metal moments that are too large, or that the real one lacks, and can choose the wrong order."], "values": {"mean_charges_e": {"Zr": 1.5, "Mo": -0.06, "Fe": -0.36}, "mean_basin_volumes_Å3": {"Zr": 13.2, "Mo": 18.0, "Fe": 13.2}}, "structure": {"cell": {"a": 6.951}, "sites": [["Zr", "4a", 0, 0, 0], ["Mo", "4c", 0.25, 0.25, 0.25], ["Fe", "16e", 0.6243, 0.6243, 0.6243]], "relaxed_in": "r²SCAN", "starting_structure": "a calculated one from the Alexandria database"}, "ground_state": {"method": "r²SCAN", "program": "our DFT code", "energy_above_hull_meV_per_atom": 130, "magnetic_order": "ferromagnetic"}, "run_times": {"this_property": ["Our DFT code, r²SCAN single point with Bader charges (6 atoms, 1,024 k-points, spin-polarised): 54 s on 4 vCPUs (Intel Xeon)."]}}